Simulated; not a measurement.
{"formula": "Cr3FeNi12", "space_group": "P4/mmm", "property": "magnetic ground state among collinear orders", "method": {"name": "r²SCAN", "program": "dft", "known_error": "On metals of V to Ni other than oxides and halides in our tests, it told rightly whether a magnet has a net moment or is an antiferromagnet in 82 of 96, made strong magnets' net moments 14% too large on average, and gave moments to 13 of 22 that have no magnetic order. Its competing phases and elements may have used any of our builds. Put on one zero, their energies agreed within 0.13 meV per atom in nine of ten, but about one magnetic run in fifty ended in another state."}, "notes": ["The moments are spins alone, and a site's is that within a sphere whose radius is about 0.4 of its atom's shortest bond.", "A label such as Cr1 counts that element's sites, in the structure's order.", "The polarisation is averaged over about 0.1 eV.", "Moments that are too large can reverse the polarisation's sign, as they do in iron.", "r²SCAN puts the magnetic metals Cr, Fe and Co too low in energy beside many of their compounds, so one that has been made can seem unstable, most of all where that element is among its competing phases.", "In our tests r²SCAN made most magnetic metals' net moments too large, a few by over half. A weak moment can be several times too large, and even a large one may not be real."], "caution": "Some of these results are doubtful; see the notes after them.", "values": {"magnetic_order": "ferromagnetic", "kind_of_order_is_decided_in_this_method": true, "net_moment_μB_per_formula_unit": 14.58, "magnetisation_T": 0.97, "site_moments_μB": {"Cr1": 2.58, "Cr2": 2.52, "Fe": 3.2, "Ni1": -0.06, "Ni2": 0.79, "Ni3": 0.3, "Ni5": 0.65}, "spin_polarisation_at_fermi_level_percent": 19, "list_of_orders": [{"order": "parallel spins", "energy_meV_per_magnetic_atom": 0}, {"order": "Cr opposed to Fe (spins opposed in none of the Cr1–Cr2 pairs at 3.52 Å, none of the Cr1–Cr1 pairs at 3.52 Å and all of the Cr2–Fe pairs at 3.54 Å)", "energy_meV_per_magnetic_atom": 20}, {"order": "spins opposed in half of the Cr1–Cr2 pairs at 3.52 Å, none of the Cr1–Cr1 pairs at 3.52 Å and half of the Cr2–Fe pairs at 3.54 Å", "energy_meV_per_magnetic_atom": 28}, {"order": "spins opposed in all of the Cr1–Cr2 pairs at 3.52 Å, none of the Cr1–Cr1 pairs at 3.52 Å and none of the Cr2–Fe pairs at 3.54 Å", "energy_meV_per_magnetic_atom": 46}]}, "structure": {"cell": {"a": 3.525, "c": 14.114}, "sites": [["Cr", "1a", 0, 0, 0], ["Cr", "2g", 0, 0, 0.2491], ["Fe", "1b", 0, 0, 0.5], ["Ni", "1c", 0.5, 0.5, 0], ["Ni", "1d", 0.5, 0.5, 0.5], ["Ni", "2h", 0.5, 0.5, 0.251], ["Ni", "4i", 0, 0.5, 0.1255], ["Ni", "4i", 0, 0.5, 0.3771]], "relaxed_in": "r²SCAN", "starting_structure": "a calculated one from the Alexandria database"}, "ground_state": {"method": "r²SCAN", "program": "dft", "energy_above_hull_meV_per_atom": 23}, "notes_on_the_results": {"notes": ["By their coarse meshes of k-points, the list's energies can be several meV off.", "This is the lowest state found from 15 collinear starts. The list's distances and energies, per magnetic atom, are from rougher runs with fewer k-points, on the structure relaxed from parallel spins. With the two compared states relaxed and with the full k-points, the best other state lies 20 meV per magnetic atom higher. The list leaves out further states, from +60 up. The atoms that count as magnetic here are all of the Cr, all of the Fe and 5/12 of the Ni."]}}